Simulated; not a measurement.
{"formula": "CuSi2P3", "space_group": "Cc", "property": "Raman spectrum", "method": {"name": "harmonic modes at Γ, from force constants, Born charges and Raman tensors by perturbation theory in r²SCAN, with Placzek's formula for a powder's areas at 532 nm and 300 K, off resonance", "program": "The DFT code, with our own scripts for the modes, their symmetries and their areas", "known_error": "In our tests on 40 insulators, half of 110 measured Raman lines were met within 1.4%, and nine in ten within 7%."}, "notes": ["Strongest means of largest area. Widths aren't calculated, and a narrow line may stand taller.", "Stability away from Γ wasn't calculated."], "caution": "Some of these results are doubtful; see the notes after them.", "values": {"lines_allowed_by_symmetry": 33, "strongest_line_cm-1": null, "strongest_line_percent_of_area": null, "strongest_line_efficiency_1e-9_per_cm_per_sr": null, "total_efficiency_1e-9_per_cm_per_sr": null, "lines": [{"frequency_cm-1": 95, "symmetry": "A′", "area_percent_of_strongest": null, "kinetic_energy_and_motion": "Cu 55%, P 32%"}, {"frequency_cm-1": 118, "symmetry": "A″", "area_percent_of_strongest": null, "kinetic_energy_and_motion": "Cu 56%, P 30%"}, {"frequency_cm-1": 158, "symmetry": "A″", "area_percent_of_strongest": null, "kinetic_energy_and_motion": "P 38%, Cu 32%, Si 30%"}, {"frequency_cm-1": 185, "symmetry": "A′", "area_percent_of_strongest": null, "kinetic_energy_and_motion": "P 37%, Si 36%, Cu 27%"}, {"frequency_cm-1": 307, "symmetry": "A″", "area_percent_of_strongest": null, "kinetic_energy_and_motion": "P 67%, Si 19%; stretches Cu–P"}, {"frequency_cm-1": 332, "symmetry": "A′", "area_percent_of_strongest": null, "kinetic_energy_and_motion": "P 85%; stretches Cu–P"}, {"frequency_cm-1": 369, "symmetry": "A′", "area_percent_of_strongest": null, "kinetic_energy_and_motion": "P 96%"}, {"frequency_cm-1": 478, "symmetry": "A′", "area_percent_of_strongest": null, "kinetic_energy_and_motion": "Si 55%, P 45%; stretches Si–P"}, {"frequency_cm-1": 499, "symmetry": "A′", "area_percent_of_strongest": null, "kinetic_energy_and_motion": "Si 60%, P 40%; stretches Si–P"}, {"frequency_cm-1": 519, "symmetry": "A′", "area_percent_of_strongest": null, "kinetic_energy_and_motion": "Si 53%, P 47%; stretches Si–P"}], "other_lines_cm-1": [100, 133, 155, 174, 205, 219, 262, 262, 283, 284, 333, 344, 361, 383, 417, 431, 436, 443, 449, 461, 471, 491, 514], "optical_modes_by_where_symmetry_allows_them": {"Raman and infrared": "16A′ + 17A″"}, "mean_electronic_permittivity": 12.69}, "structure": {"cell": {"a": 6.383, "b": 11.104, "c": 6.389, "beta": 109.06}, "sites": [["Cu", "4a", 0, 0.0859, 0], ["Si", "4a", 0.0054, 0.249, 0.4969], ["Si", "4a", 0.4834, 0.0824, 0.4958], ["P", "4a", 0.1176, 0.0832, 0.3728], ["P", "4a", 0.1245, 0.2527, 0.8769], ["P", "4a", 0.1267, 0.4183, 0.3739]], "relaxed_in": "r²SCAN", "starting_structure": "a calculated one from the Alexandria database"}, "ground_state": {"method": "r²SCAN", "program": "dft", "energy_above_hull_meV_per_atom": 0, "magnetic_order": "none"}, "notes_on_the_results": {"notes": ["Of the 33 lines, 10 are described in full.", "In r²SCAN the least direct gap is only 0.52 eV, which is too small for us to rely on a response of third order.", "The program's own bound on the numerical error of the Raman tensors, in r²SCAN, stayed over a quarter of their largest entry on the meshes that were tried. That happens where the bands are light and the gap is narrow, and here the gap on the k-mesh is about 0.5 eV. So the lines' areas are unsettled, and nothing that rests on them counts as a value.", "By the unsettled areas, the line of largest area, at 499 cm⁻¹ and of symmetry A′, has an efficiency of 2609 × 10⁻⁹ per cm and steradian, and 14% of the area of all the transverse lines. Together, they have 18586 in the same unit.", "The Raman tensors hadn't settled with the k-points and the real-space grids. The DFT code bounds their error by 108% of the largest entry, and a strength goes as their square.", "With a least direct gap of only 0.52 eV in r²SCAN, the Raman strengths are rough, and in our test a gap of 1.2 eV gave ZnO the wrong strongest line. They grow fast as a gap narrows, so any error in the gap shows in them, and a laser of 2.33 eV that is near the real gap, or above it, gives other strengths, by resonance.", "Polar modes are given at their transverse frequencies, with only the Raman area that is scattered near those. Their longitudinal and oblique waves scatter at other frequencies, up to 535 cm⁻¹, and are left out of the lines, the total and the shares.", "The remaining notes are on the crystal's structure and ground state.", "At its size, the gap in r²SCAN is typically 20 to 40% too narrow, by our tests, and can be under half the real one."]}, "run_times": {"this_property": ["r²SCAN DFPT Γ-point phonons, permittivity and Born charges with their ground state (12 atoms, 192 k-points, 192-point k-mesh for the field's response in a reduced basis): 21 min on 16 vCPUs (AMD EPYC).", "r²SCAN DFPT Raman tensors and χ⁽²⁾ with their ground state, 2 runs (12 atoms, 6×6×6 k-mesh for the field's response in a reduced basis): 7.4 min (5×5×5 k-mesh) and 7.7 min (4×4×4 k-mesh) on 16 vCPUs (AMD EPYC).", "Together these used 9.5 vCPU-hours."]}}